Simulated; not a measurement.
{"formula": "TaMnCoAl", "space_group": "F-43m", "property": "phonon spectrum", "method": {"name": "harmonic phonons by finite displacements in r²SCAN", "program": "The DFT code for the forces and phonopy 4.13 for the interpolation, with our own scripts for the force constants and sums", "known_error": "In our tests of r²SCAN on insulators without moments, the highest optical frequency at Γ, without any longitudinal shift, was typically 1.3% from the measured one (91 crystals) and the entropy at 298 K 1.2% (62), with nine in ten within about 6 and 4%, but one soft polar mode was 30% too low."}, "notes": ["The force constants are from frozen waves at 8 distinct wavevectors, on a superlattice that is at least 16 Å across.", "The LO–TO splitting is from Born charges and ε∞ found by perturbation theory with r²SCAN.", "The optical frequencies at Γ are without the shift of the longitudinal modes.", "The sums over the modes are given whether or not the crystal survives to each temperature, and leave out anharmonicity and thermal expansion.", "An instability between the calculated wavevectors could be missed, as could a weak one to a uniform strain.", "The Debye temperature is that of a Debye spectrum with the same mean frequency, and can lie far from the usual one, which rests on the sound waves.", "The dispersion's lines are in the reciprocal axes of the conventional cell, and run from Γ up to the wave that doubles the primitive cell. A point with * is interpolated, which is least sure for the lowest branches, and can make a real mode imaginary. At ζ = 0 the longitudinal modes have their shift for that direction.", "The values leave out spin–orbit coupling.", "The remaining notes are on the crystal's structure and ground state.", "r²SCAN puts the magnetic metals Cr, Fe and Co too low in energy beside many of their compounds, so one that has been made can seem unstable, most of all where that element is among its competing phases.", "In an intermetallic compound, boride, carbide or silicide of a transition metal, the gap in r²SCAN can be too wide as well as too narrow."], "structure": {"cell": {"a": 5.898}, "sites": [["Ta", "4a", 0, 0, 0], ["Mn", "4c", 0.25, 0.25, 0.25], ["Co", "4d", 0.75, 0.75, 0.75], ["Al", "4b", 0.5, 0.5, 0.5]], "relaxed_in": "r²SCAN", "starting_structure": "a calculated one from the Open Quantum Materials Database"}, "values": {"has_imaginary_modes": false, "highest_frequency_cm-1": 388, "optical_frequencies_at_gamma_cm-1": [214, 214, 214, 296, 296, 296, 343, 343, 343], "highest_longitudinal_frequency_at_gamma_cm-1": 382, "frequencies_at_zone_boundary_cm-1": {"L": [128, 128, 182, 223, 223, 244, 252, 252, 309, 346, 348, 348], "X": [138, 138, 157, 223, 223, 247, 248, 248, 304, 346, 346, 373]}, "dispersion_cm-1": {"(ζ, 0, 0)": {"ζ = 0": [0, 0, 0, 214, 214, 252, 296, 296, 296, 343, 343, 382], "ζ = 1/4*": [52, 52, 86, 214, 214, 249, 287, 287, 293, 344, 344, 385], "ζ = 1/2": [98, 98, 148, 217, 217, 244, 267, 267, 288, 347, 347, 388], "ζ = 3/4*": [129, 129, 162, 221, 221, 248, 253, 253, 292, 348, 348, 382], "ζ = 1": [138, 138, 157, 223, 223, 247, 248, 248, 304, 346, 346, 373]}, "(ζ, ζ, 0)": {"ζ = 0": [0, 0, 0, 214, 214, 252, 296, 296, 296, 343, 343, 382], "ζ = 1/4*": [70, 72, 117, 216, 216, 245, 283, 287, 292, 344, 345, 376], "ζ = 1/2": [119, 128, 160, 219, 225, 241, 268, 270, 300, 345, 348, 352], "ζ = 3/4*": [137, 146, 154, 226, 226, 242, 250, 270, 290, 346, 352, 362], "ζ = 1": [138, 138, 157, 223, 223, 247, 248, 248, 304, 346, 346, 373]}, "(ζ, ζ, ζ)": {"ζ = 0": [0, 0, 0, 214, 214, 252, 296, 296, 296, 343, 343, 382], "ζ = 1/8*": [45, 45, 76, 215, 215, 250, 291, 291, 295, 344, 344, 379], "ζ = 1/4": [85, 85, 137, 216, 216, 244, 278, 278, 299, 346, 346, 366], "ζ = 3/8*": [116, 116, 171, 220, 220, 243, 261, 261, 307, 347, 347, 351], "ζ = 1/2": [128, 128, 182, 223, 223, 244, 252, 252, 309, 346, 348, 348]}}, "density_of_states": {"bin_width_cm-1": 20, "percent_of_modes": [0, 0, 0, 1, 1, 3, 10, 6, 3, 0, 5, 12, 15, 9, 8, 2, 0, 20, 4, 1]}, "mean_frequency_cm-1": 247, "mean_frequency_by_element_cm-1": {"Ta": 154, "Mn": 270, "Co": 235, "Al": 329}, "debye_temperature_of_the_mean_frequency_K": 474, "widest_gap_cm-1": 34, "branch_groups": [{"branches": 3, "range_cm-1": [0, 182], "kinetic_energy_percent": {"Ta": 84}}, {"branches": 2, "range_cm-1": [214, 229], "kinetic_energy_percent": {"Co": 67, "Ta": 13, "Mn": 13}}, {"branches": 4, "range_cm-1": [240, 309], "kinetic_energy_percent": {"Mn": 54, "Co": 33}}, {"branches": 3, "range_cm-1": [343, 388], "kinetic_energy_percent": {"Al": 80, "Mn": 13}}], "zero_point_energy_meV_per_atom": 46.0, "vibrational_free_energy_meV_per_atom": {"50 K": 46, "100 K": 44, "200 K": 34, "298 K": 13, "600 K": -89, "1000 K": -283}, "vibrational_entropy_J_per_K_mol_atoms": {"50 K": 0.9, "100 K": 5.1, "200 K": 15.5, "298 K": 23.8, "600 K": 40.0, "1000 K": 52.5}, "isochoric_heat_capacity_J_per_K_mol_atoms": {"50 K": 2.7, "100 K": 10.3, "200 K": 19.1, "298 K": 22.0, "600 K": 24.2, "1000 K": 24.7}, "isochoric_specific_heat_at_298_K_J_per_g_K": 0.273, "mean_on_site_force_constant_N_per_m": {"Ta": 284, "Mn": 246, "Co": 199, "Al": 177}, "rms_displacement_along_one_axis_at_298_K_Å": {"Ta": 0.049, "Mn": 0.052, "Co": 0.055, "Al": 0.061}, "rms_displacement_along_one_axis_at_0_K_Å": {"Ta": 0.026, "Mn": 0.035, "Co": 0.036, "Al": 0.045}}, "ground_state": {"method": "r²SCAN", "program": "dft", "energy_above_hull_meV_per_atom": 59, "magnetic_order": "none"}, "notes_on_the_results": {"notes": ["The zone's boundary is listed only where a wave doubles the cell. The softest mode there has 87% of its kinetic energy on Ta, and moves the atoms mostly across the wavevector. Ta moves furthest."]}, "run_times": {"this_property": ["r²SCAN single point, 5 runs (4 atoms, 1,024 k-points): 9 to 30 s each on 4 vCPUs (AMD EPYC), summing to 1.9 min.", "r²SCAN single point, 27 runs: from 13 s (8 atoms, 512 k-points) to 38 s (16 atoms, 256 k-points) on 16 vCPUs (AMD EPYC), summing to 12 min.", "r²SCAN DFPT permittivity and Born charges with their ground state (4 atoms, 9×9×9 k-mesh, further k-points of its own for the field's response): 15 s on 4 vCPUs (AMD EPYC).", "phonopy, phonon spectrum and thermal properties from given force constants (4 atoms): 1 s on 4 vCPUs (Intel Xeon).", "phonopy, phonon density of states from given force constants (4 atoms): 2 s on 4 vCPUs (Intel Xeon).", "phonopy, phonon dispersion from given force constants (4 atoms): 1 s on 4 vCPUs (Intel Xeon).", "Together these used 3.3 vCPU-hours."]}}